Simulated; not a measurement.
{"formula": "Hf8Al", "space_group": "I4/mmm", "property": "relaxed structure and formation energy", "method": {"name": "r²SCAN", "program": "dft", "known_error": "On alloys and other crystals with few anions or none in our tests, it missed measured formation enthalpies by 0.05 eV per atom and volumes by 1.5% on average. Its competing phases and elements may have used any of our builds. Put on one zero, their energies agreed within 0.13 meV per atom in nine of ten, but about one magnetic run in fifty ended in another state."}, "notes": ["A learned potential took the relaxation's first steps, and DFT finished it. No distortion of lower symmetry was looked for, except any that an order of spins or orbitals brings, so the crystal may be unstable against one.", "The values with spin–orbit coupling rest on a further run, with no atom moved. All the others leave it out.", "The hull is built from a list of measured and predicted phases of these elements, in the same method. Most of those were relaxed by a learned potential and then loosely by DFT, which in a few left the potential's cell as it was.", "In our tests the cohesive energies of 22 transition metals missed by 0.4 eV per atom on average, and a compound carries its elements' errors in proportion.", "The states at the Fermi level are averaged over about 0.1 eV.", "A label such as Hf1 counts that element's sites, in the structure's order.", "The formation energy is relative to hcp Hf and fcc Al.", "Our list of phases has no other structure of this formula, so none was compared."], "structure": {"cell": {"a": 9.453, "c": 4.333}, "sites": [["Hf", "8h", 0.3349, 0.3349, 0], ["Hf", "8i", 0.3318, 0, 0], ["Al", "2a", 0, 0, 0]], "relaxed_in": "r²SCAN", "before_relaxation": {"source": "a calculated one from the Alexandria database", "space_group": "I4/mmm", "cell": {"a": 9.47, "c": 4.337}, "sites": [["Hf", "8h", 0.3353, 0.3353, 0], ["Hf", "8i", 0.3319, 0, 0], ["Al", "2a", 0, 0, 0]]}}, "values": {"formation_energy_eV_per_atom": -0.067, "energy_above_hull_meV_per_atom": 49, "cohesive_energy_eV_per_atom": 6.12, "band_gap_eV": 0.0, "states_at_fermi_level_per_eV_per_atom": 0.83, "unenhanced_sommerfeld_coefficient_mJ_per_K2_per_mol_of_atoms": 1.96, "density_g_per_cm3": 12.48, "volume_Å3_per_atom": 21.51, "magnetic_order": "none", "formation_energy_with_spin_orbit_eV_per_atom": -0.067, "band_gap_with_spin_orbit_eV": 0.0, "states_at_fermi_level_with_spin_orbit_per_eV_per_atom": 0.85, "dimensions_of_bonding": 3, "is_polar": false, "nearest_neighbours_Å": {"Hf–Al": 3.09, "Hf–Hf": 3.1}, "neighbours": {"Hf1": "2 Al at 3.09 Å and 10 Hf at 3.10 to 3.17 Å [cuboctahedron]", "Hf2": "11 Hf at 3.10 to 3.18 Å and 1 Al at 3.14 Å [cuboctahedron]", "Al": "12 Hf (8 at 3.09 and 4 at 3.14 Å) [cuboctahedron]"}, "lowest_mixture_of_other_formulas": [{"formula": "Hf", "share_of_atoms": 0.741}, {"formula": "Hf4Al3", "space_group": "P6/mmm", "share_of_atoms": 0.259, "formation_energy_eV_per_atom": -0.446, "structure_is_from": "the Materials Project"}], "energy_above_that_mixture_meV_per_atom": 49}, "notes_on_the_results": {"notes": ["No lower state came from starting with parallel or opposed spins."]}, "run_times": {"relaxation_and_ground_state": ["The learned potential PET-MAD, first guess at the structure, which DFT may not use (9 atoms): 15 s on 4 vCPUs (AMD EPYC).", "r²SCAN single point, 16 runs: from 16 s (9 atoms, 160 k-points, light settings) to 80 s (9 atoms, 160 k-points, spin-polarised, light settings) on 4 vCPUs, summing to 11 min.", "r²SCAN relaxation (9 atoms, 192 k-points, 6 steps): 48 s on 4 vCPUs (Intel Xeon).", "r²SCAN single point with band energies (9 atoms, 320 k-points, bands at 129 k-points): 13 s on 16 vCPUs (AMD EPYC).", "r²SCAN single point with density of states (9 atoms, 162 k-points, 1,296-point k-mesh for the density of states): 32 s on 4 vCPUs (AMD EPYC).", "r²SCAN+SOC single point with density of states (9 atoms, 162 k-points, 1,296-point k-mesh for the density of states): 38 s on 16 vCPUs (AMD EPYC).", "Together these used 63 vCPU-minutes."]}}